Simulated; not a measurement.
{"formula": "ScHf2Ir4Zn", "space_group": "R-3m", "property": "orbital make-up of the electronic states", "method": {"name": "r²SCAN, with Löwdin's projections of the states", "program": "our DFT code", "known_error": "In our tests on 61 crystals, our DFT code and VASP agreed within 0.05 eV on a centre and 1 point on a share nine times in ten, but another choice of orbitals often changes a share by 10 to 60% of itself, and typically moves a centre by 0.1 eV, or by 0.3 for an early metal's d and 0.7 for a metal's p."}, "notes": ["Our DFT code projects the states on free atoms' orbitals, made orthogonal by Löwdin's method, and our own script averages over energy, so counts and shares are approximate.", "A shell's centre is the mean energy of the middle 80% of its filled states, over all its element's atoms, and its marks are the means around their 10% and 90% points. Its count includes its share of the bonds, so a formally empty shell has one too.", "In our tests against measurement (in arXiv:1505.05245 and arXiv:2007.11150), r²SCAN put the d states of Zn and Cd 1.6 to 3.2 eV too high.", "Energies are from the Fermi level, and states are counted down to −12 eV, or −17 for Sc 3d, Hf 5d and Zn 3d. A shell may have gaps between its marks, so its centre is a mean and needn't be a level. Weight in a distant band can pull a mark far out, and the centre too.", "Densities of states are of both spins, and are converged to about 5%, except beside narrow peaks and in dips. Those at the Fermi level are averaged over about 0.1 eV, so beside a steep edge they take in its tail.", "The rest of the states lies in shells that aren't named, such as most elements' outer s, or in no orbital, as between the atoms. Most metals' empty p shells aren't projected on, so their neighbours' counts and shares take in part of that weight.", "The d shell of Sc is wide enough to take in part of the neighbours' states, so its weight in the filled states and at the Fermi level can be too high.", "These states are calculated without spin–orbit coupling, which would split Hf 5d and Ir 5d."], "caution": "The crystal's structure or ground state is in some doubt; see the notes after the results.", "values": {"filled_shells": {"Sc 3d": {"electrons_per_atom": 1.9, "centre_eV": -3.6, "lower_mark_eV": -5.6, "upper_mark_eV": -1.5}, "Hf 5d": {"electrons_per_atom": 3.0, "centre_eV": -3.81, "lower_mark_eV": -6.1, "upper_mark_eV": -1.4}, "Ir 5d": {"electrons_per_atom": 8.1, "centre_eV": -3.54, "lower_mark_eV": -5.3, "upper_mark_eV": -2.0}, "Zn 3d": {"electrons_per_atom": 10.0, "centre_eV": -7.64, "lower_mark_eV": -7.8, "upper_mark_eV": -6.9}}, "states_at_the_fermi_level_per_eV_per_atom": 0.44, "mean_states_per_eV_per_atom_in_ranges_from_the_fermi_level": {"−1.5 to 0 eV": 0.28, "−0.3 to 0 eV": 0.37, "0 to 0.3 eV": 0.59, "0 to 1.5 eV": 0.69}, "shares_at_the_fermi_level_percent": {"Ir 5d": 61, "Hf 5d": 14, "Sc 3d": 4, "the rest": 20}, "states_at_the_fermi_level_per_eV_per_atom_of_its_element": {"Sc 3d": 0.15, "Hf 5d": 0.24, "Ir 5d": 0.54, "Zn 3d": 0.003}}, "structure": {"cell": {"a": 4.511, "c": 22.159}, "sites": [["Sc", "3a", 0, 0, 0], ["Hf", "6c", 0, 0, 0.2459], ["Ir", "6c", 0, 0, 0.1236], ["Ir", "6c", 0, 0, 0.3743], ["Zn", "3b", 0, 0, 0.5]], "relaxed_in": "r²SCAN", "starting_structure": "a calculated one from the Alexandria database"}, "ground_state": {"method": "r²SCAN", "program": "our DFT code", "energy_above_hull_meV_per_atom": 28, "magnetic_order": "ferromagnetic", "kind_of_order_is_decided_in_this_method": false}, "notes_on_the_results": {"notes": ["Within 1.5 eV of the Fermi level the density of states, per eV and atom and averaged over about 0.1 eV, is highest (0.93) at the upper end of that range. Within 1.5 eV of the Fermi level it is lowest (0.066) at −0.55 eV.", "The remaining notes are on the crystal's structure and ground state.", "The magnetic order is undecided, since the lowest states are too close to rank with confidence. DFT often gives a metal weak moments that the real one lacks, so this one's may not be real.", "Spin–orbit coupling takes the ground state's density of states at the Fermi level from 0.44 to 0.56 per eV per atom."]}, "run_times": {"this_property": ["Our DFT code, r²SCAN single point with density of states (8 atoms, 9×9×9 k-mesh, 17×17×17 k-mesh for the density of states, spin-polarised): 60 s on 16 vCPUs (AMD EPYC)."]}}